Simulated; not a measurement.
{"formula": "Ag7Zn2Al2", "space_group": "Imm2", "property": "orbital make-up of the electronic states", "method": {"name": "r²SCAN, with Löwdin's projections of the states", "program": "our DFT code", "known_error": "In our tests on 61 crystals, our DFT code and VASP agreed within 0.05 eV on a centre and 1 point on a share nine times in ten, but another choice of orbitals often changes a share by 10 to 60% of itself, and typically moves a centre by 0.1 eV, or by 0.3 for an early metal's d and 0.7 for a metal's p."}, "notes": ["Our DFT code projects the states on free atoms' orbitals, made orthogonal by Löwdin's method, and our own script averages over energy, so counts and shares are approximate.", "A shell's centre is the mean energy of the middle 80% of its filled states, over all its element's atoms, and its marks are the means around their 10% and 90% points. Its count includes its share of the bonds, so a formally empty shell has one too.", "In our tests against measurement (in arXiv:1505.05245 and arXiv:2007.11150), r²SCAN put the d states of Zn and Cd 1.6 to 3.2 eV too high.", "Energies are from the Fermi level, and states are counted down to −12 eV, or −17 for Zn 3d and Al 3p. A shell may have gaps between its marks, so its centre is a mean and needn't be a level. Weight in a distant band can pull a mark far out, and the centre too.", "Densities of states are of both spins, and are converged to about 5%, except beside narrow peaks and in dips. Those at the Fermi level are averaged over about 0.1 eV, so beside a steep edge they take in its tail."], "caution": "Some of these results are doubtful; see the notes after them.", "structure": {"cell": {"a": 4.404, "b": 11.538, "c": 7.156}, "sites": [["Ag", "2a", 0, 0, 0], ["Ag", "4d", 0, 0.1382, 0.3281], ["Ag", "4d", 0, 0.3447, 0.5464], ["Ag", "4d", 0, 0.3607, 0.1389], ["Zn", "2a", 0, 0, 0.6309], ["Zn", "2b", 0, 0.5, 0.8325], ["Al", "4d", 0, 0.2094, 0.843]], "relaxed_in": "r²SCAN", "starting_structure": "a calculated one from the Alexandria database"}, "values": {"filled_shells": {"Ag 4d": {"electrons_per_atom": 9.8, "centre_eV": -5.38, "lower_mark_eV": -6.7, "upper_mark_eV": -4.2}, "Zn 3d": {"electrons_per_atom": 10.0, "centre_eV": -7.79, "lower_mark_eV": -8.0, "upper_mark_eV": -6.9}, "Al 3p": {"electrons_per_atom": 2.9, "centre_eV": -3.47, "lower_mark_eV": -7.0, "upper_mark_eV": -0.6}}, "states_at_the_fermi_level_per_eV_per_atom": 0.25, "mean_states_per_eV_per_atom_in_ranges_from_the_fermi_level": {"−1.5 to 0 eV": 0.29, "−0.3 to 0 eV": 0.26, "0 to 0.3 eV": 0.22, "0 to 1.5 eV": 0.23}, "shares_at_the_fermi_level_percent": {"Al 3p": 38, "Ag 4d": 12, "the rest": 50}, "states_at_the_fermi_level_per_eV_per_atom_of_its_element": {"Ag 4d": 0.045, "Zn 3d": 0.005, "Al 3p": 0.51}}, "ground_state": {"method": "r²SCAN", "program": "our DFT code", "energy_above_hull_meV_per_atom": 49, "magnetic_order": "none"}, "notes_on_the_results": {"notes": ["Within 1.5 eV of the Fermi level the density of states, per eV and atom and averaged over about 0.1 eV, is highest (0.32) at −1.45 eV. Within 1.5 eV of the Fermi level it is lowest (0.20) at +0.75 eV.", "The rest of the states lies in shells that aren't named, such as most elements' outer s, or in no orbital, as between the atoms. At the Fermi level it is so large that the named shells are a poor description. Most metals' empty p shells aren't projected on, so their neighbours' counts and shares take in part of that weight."]}, "run_times": {"this_property": ["Our DFT code, r²SCAN single point with density of states (11 atoms, 10×10×10 k-mesh, 18×18×18 k-mesh for the density of states): 2.2 min on 16 vCPUs (AMD EPYC)."]}}